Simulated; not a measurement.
{"formula": "La2Ti2O7", "space_group": "Cmc2_1", "property": "surface energy and band edges", "of": {"face": "(1 1 0)", "termination": "O, with Ti at 0.19 Å and O at 0.31 Å beneath it as cut"}, "method": {"name": "r²SCAN on a slab, with HSE06 for the band edges that are marked so", "program": "dft", "known_error": "In our tests on ten faces, ionisation energies were on average 0.4 eV off in HSE06 and 0.8 in r²SCAN, and up to 1.1 and 1.7 too low (MgO), and seven faces' affinities 0.3 and 0.4 eV off on average, and up to 0.9 and 1.2; the surface energy is untested."}, "notes": ["The cut parts a slightly buckled plane of atoms, and a face that ends in the whole plane can have very different values.", "The cut breaks 19.4 La–O (2.42 to 3.09 Å) and 8.3 Ti–O (1.98 to 2.28 Å) bonds per nm², for the two new faces together.", "The slab is bare and stoichiometric. A learned potential (PET-OMat) chose its cut and starting positions, from which r²SCAN relaxed it, with its middle held. A reconstruction may have been missed.", "The remaining notes are on the crystal's structure and ground state.", "A real form can lie above another if it is made at high pressure or temperature. DFT can also misrank two forms, as r²SCAN puts rutile above anatase, and hcp Co above bcc.", "In a wide-gap oxide of Ti, V, Nb, Ta, Mo or W, the gap in r²SCAN is typically 0 to 15% below the measured edge of absorption, by our tests."], "caution": "Some of these results are doubtful; see the notes after them.", "structure": {"cell": {"a": 3.908, "b": 25.593, "c": 5.582}, "sites": [["La", "4a", 0, 0.0525, 0], ["La", "4a", 0, 0.2022, 0.417], ["Ti", "4a", 0, 0.337, 0.4581], ["Ti", "4a", 0, 0.4392, 0.9973], ["O", "4a", 0, 0.0497, 0.5272], ["O", "4a", 0, 0.1535, 1], ["O", "4a", 0, 0.2805, 0.6734], ["O", "4a", 0, 0.2976, 0.1935], ["O", "4a", 0, 0.383, 0.8091], ["O", "4a", 0, 0.4077, 0.3168], ["O", "4a", 0, 0.4889, 0.7371]], "relaxed_in": "r²SCAN", "starting_structure": "a calculated one from the Materials Project", "slab": {"atoms": 110, "thickness_A": 19.3, "surface_cell": {"a": 5.58, "b": 12.95, "gamma": 90.0}}}, "values": {"surface_energy_J_per_m2": 1.07, "ionisation_energy_eV": 6.18, "electron_affinity_eV": 2.9, "ionisation_energy_hse06_eV": 6.85, "electron_affinity_hse06_eV": 2.41, "gap_at_face_eV": 3.29, "tensile_surface_stress_averaged_over_directions_N_per_m": 1.4, "outer_atoms_move_out_from_slab_middle_A": {"O": 0.09}}, "ground_state": {"method": "r²SCAN", "program": "dft", "energy_above_hull_meV_per_atom": 7, "magnetic_order": "none"}, "notes_on_the_results": {"notes": ["Relaxing moves O atoms by up to 1.1 Å, so the values are of a face that has rearranged, and may no longer end as it was cut.", "Relaxed in a learned potential, the crystal itself gains a little by distorting, which may have lowered this surface energy by up to 0.05 J/m².", "The remaining notes are on the crystal's structure and ground state.", "The crystal lies 7 meV per atom above another structure of this formula, a measured one (COD 1001022) in space group P2_1."]}, "run_times": {"this_property": ["The learned potential PET-OMat, first guess at the structure, which DFT may not use (22 atoms): 15 s on 4 vCPUs (AMD EPYC).", "The learned potential PET-OMat, screening and relaxations of candidate slabs, 4 runs: from 12 s (at most 128 atoms) to 11 min (at most 128 atoms, 13 faces) on 16 vCPUs (AMD EPYC), summing to 14 min.", "r²SCAN relaxation in a fixed cell, 6 runs (cell with vacuum): from 16 s (22 atoms, 15 k-points, 7 steps) to 4.6 min (198 atoms, 3 k-points, 8 steps) on 16 vCPUs (AMD EPYC), summing to 11 min.", "r²SCAN single point, 5 runs (22 atoms): from 23 s (12 k-points, cell with vacuum) to 38 s (52 k-points) on 4 vCPUs (AMD EPYC), summing to 2.7 min.", "r²SCAN single point, 7 runs (cell with vacuum): from 18 s (66 atoms, 3 k-points) to 2.1 min (198 atoms, 4 k-points) on 16 vCPUs (AMD EPYC), summing to 6.9 min.", "r²SCAN single point with band energies, 3 runs (cell with vacuum): from 48 s (44 atoms, 24 k-points, bands at 33 k-points) to 6.7 min (198 atoms, 4 k-points, bands at 13 k-points) on 16 vCPUs (AMD EPYC), summing to 11 min.", "r²SCAN single point with band energies (22 atoms, 36 k-points, bands at 1 k-point): 18 s on 4 vCPUs (AMD EPYC).", "HSE06 single point with band energies (22 atoms, 36 k-points, bands at 2 k-points): 54 s on 16 vCPUs (AMD EPYC).", "HSE06 single point, 2 runs (cell with vacuum): 2.6 min (22 atoms, 12 k-points) and 61 min (66 atoms, 3 k-points) on 16 vCPUs (AMD EPYC).", "HSE06 single point (132 atoms, 3 k-points, cell with vacuum): 1.9 h on 32 vCPUs (Intel Xeon).", "Together these used 91 vCPU-hours.", "These runs were for 3 cuts of its faces together."]}}